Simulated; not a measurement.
{"formula": "LaPd2BiSb", "space_group": "P4/nmm", "property": "Bader charges", "method": {"name": "r²SCAN, with Bader's analysis of the density", "program": "our DFT code", "known_error": "In our tests on over 100 crystals, our DFT code's and VASP's mean charges of an element differed by 0.01 e in the median, and by about 0.3 e at most, in perchlorates, where our DFT code's match a calculation with all the electrons."}, "notes": ["Sites are numbered by element in the order of the structure's list, and are given only where an element's atoms differ by 0.05 e or more.", "A Bader charge is not an oxidation state: in a salt it's usually smaller, and in an alloy it also counts how the atoms share the space.", "Our own script averages the atoms' charges, and gives any maximum of the density on a bond between two like atoms of a non-metal or metalloid to those atoms.", "Electrons between the atoms, as in an electride, count as an atom's unless the density has a maximum there.", "The values leave out spin–orbit coupling."], "structure": {"origin_choice": 2, "cell": {"a": 4.659, "c": 11.024}, "sites": [["La", "2c", 0.25, 0.25, 0.2248], ["Pd", "2a", 0.75, 0.25, 0], ["Pd", "2c", 0.25, 0.25, 0.6431], ["Bi", "2b", 0.75, 0.25, 0.5], ["Sb", "2c", 0.25, 0.25, 0.8764]], "relaxed_in": "r²SCAN", "starting_structure": "a calculated one from the Open Quantum Materials Database"}, "values": {"mean_charges_e": {"La": 1.62, "Pd": -0.71, "Bi": 0.0, "Sb": -0.19}, "charges_of_unlike_sites_e": {"Pd1": -0.65, "Pd2": -0.78}, "mean_basin_volumes_Å3": {"La": 24.2, "Pd": 21.8, "Bi": 27.1, "Sb": 24.7}}, "ground_state": {"method": "r²SCAN", "program": "our DFT code", "energy_above_hull_meV_per_atom": 20, "magnetic_order": "none"}, "run_times": {"this_property": ["Our DFT code, r²SCAN single point with Bader charges (10 atoms, 384 k-points): 30 s on 4 vCPUs (AMD EPYC)."]}}